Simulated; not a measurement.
{"formula": "CrSbF4", "space_group": "Pmn2_1", "property": "Mössbauer parameters", "of": {"nucleus": "121Sb"}, "method": {"name": "r²SCAN", "program": "dft", "known_error": "In our tests its isomer shifts missed 16 measured ones by 0.5 mm/s on average, and its quadrupole couplings missed 83 measured ones of various elements, three of them Sb's, by 10% in the median."}, "notes": ["The parameters are for atoms at rest. Velocities are for the γ ray of 37.13 keV. They are calculated without the U, on the structure and in the magnetic order that r²SCAN+U gave. The coupling is eQVzz, for the ground level's tabulated quadrupole moment Q of −543 mb (Stone, IAEA, INDC(NDS)-0833, 2021).", "The hyperfine field rests on the calculated magnetic order, leaves out its orbital and dipolar parts, and isn't given as a value. At Sb in Pd₂MnSb it was 15% too large (Phys. Rev. C 13, OSTI 7362589).", "The isomer shift is against InSb, from the density at the nucleus by a straight line that is fitted to the measured shifts of 16 sites. In our tests that line put InSb itself at +0.47 mm/s, and not at zero. How well it ranks similar crystals hasn't been tested.", "Spin–orbit coupling is left out, which can move the gradients at and beside Sb. In our tests it moved some heavy elements' by next to nothing, and Bi's in Bi₂Se₃ by over half.", "The gradients are those of the magnetic state, whose order, uneven filling of the orbitals or slight distortion can give a site a gradient or an asymmetry that the structure's symmetry forbids.", "The remaining notes are on the crystal's structure and ground state.", "In our tests on five chlorides and bromides, the gap in r²SCAN with a U was up to 1.5 eV too narrow. We have tested no fluoride, whose gap may be several eV too narrow.", "r²SCAN+U can choose the wrong magnetic order, or give one to a crystal that really has none."], "caution": "The crystal's structure or ground state is in some doubt; see the notes after the results.", "structure": {"cell": {"a": 8.06, "b": 3.888, "c": 6.484}, "sites": [["Cr", "2a", 0, 0.0989, 0], ["Sb", "2a", 0, 0.8412, 0.4191], ["F", "2a", 0, 0.1263, 0.676], ["F", "2a", 0, 0.5987, 0.0011], ["F", "4b", 0.2397, 0.0957, 0.9862]], "relaxed_in": "r²SCAN+U (U = 1 eV on Cr)", "starting_structure": "a calculated one from the Alexandria database"}, "values": {"sites": {"Sb": {"isomer_shift_mm_per_s": -5.54, "quadrupole_coupling_mm_per_s": 35.59, "Vzz_1e21_V_per_m2": -81.2, "asymmetry": 0.35, "Vzz_axis": "at 89° to its shortest bond (to F)", "contact_hyperfine_field_T": null}}}, "ground_state": {"method": "r²SCAN+U", "program": "dft", "energy_above_hull_meV_per_atom": 292, "magnetic_order": "antiferromagnetic"}, "notes_on_the_results": {"notes": ["At Sb the calculation gives a contact hyperfine field of size 37.1 T.", "By Löwdin's projections, Sb's valence shell holds 1.83 s and 2.11 p electrons, of which the p orbital along the axis of Vzz holds 1.25 electrons, and the two across it 0.43 each on average. These counts move charge from anions to cations, so they compare only between sites with like neighbours, and to about 0.03 electron. In our tests such counts followed large changes of a gradient, but not always those of about 10%. In a few test crystals an s electron was worth about −19 mm/s of shift, and a p electron +1.", "The remaining notes are on the crystal's structure and ground state.", "Started from a learned potential's guess instead, DFT relaxes the crystal into another form, with space group Pnnm and 16.69 Å³ per atom, which is 6 meV per atom lower, and which the energy above the hull doesn't count."]}, "run_times": {"this_property": ["r²SCAN single point (24 atoms, 24 k-points, spin-polarised): 21 s on 4 vCPUs (AMD EPYC).", "r²SCAN single point (24 atoms, 96 k-points, spin-polarised): 17 s on 16 vCPUs (AMD EPYC).", "r²SCAN single point with electric field gradients (24 atoms, 96 k-points, spin-polarised): 30 s on 16 vCPUs (AMD EPYC).", "r²SCAN single point (24 atoms, 96 k-points, spin-polarised): 35 s on 16 vCPUs (AMD EPYC).", "Together these used 23 vCPU-minutes."]}}